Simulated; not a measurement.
{"formula": "ZrS2", "space_group": "R-3m", "property": "lattice thermal conductivity", "of": {"temperature_K": 600}, "method": {"name": "the phonons' Boltzmann equation with three-phonon, four-phonon and isotope scattering, and wave-like tunnelling between branches, on forces from r²SCAN+rVV10", "program": "The DFT code, phono3py 4.13 and FourPhonon 1.3, with our own scripts for the force constants", "known_error": "In our tests near 300 K, some in PBEsol, crystals that were too anharmonic for this method or had imaginary modes came out at 0.3 to 4 times the measured value."}, "notes": ["Wavevectors q are in the reciprocal axes of the conventional cell."], "caution": "Some of these results are doubtful; see the notes after them.", "values": {"conductivity_W_per_m_K": null}, "structure": {"cell": {"a": 3.679, "c": 17.975}, "sites": [["Zr", "3a", 0, 0, 0], ["S", "6c", 0, 0, 0.2532]], "relaxed_in": "r²SCAN+rVV10", "starting_structure": "a calculated one from the Alexandria database"}, "ground_state": {"method": "r²SCAN+rVV10", "program": "dft", "energy_above_hull_meV_per_atom": 8, "magnetic_order": "none"}, "notes_on_the_results": {"notes": ["The conductivity isn't settled, since at 600 K the calculated widths of its phonons are on average 11.1% of their frequencies, and we trust this perturbation theory only up to 8%. The fitted force constants give no imaginary phonon.", "The solution itself came to 4.82 W/(m K), as a mean over directions. That and the figures below may be far off, and count as no values. In our tests, crystals that were too anharmonic mostly came out at 0.4 to 0.9 times their measured conductivities, but CuI at 4 times. The force constants were fitted to the forces in 96 randomly displaced supercells, with Born charges found by perturbation theory with r²SCAN.", "By direction, the solution came to 6.71 W/(m K) in the plane of a and b, and 1.05 along c. Across weak bonds the value is the least sure: in three layered crystals, other random supercells moved it by 11 to 24%, and the ratio of the best direction to the worst by up to 37%.", "The heat capacity is 1.72 MJ/(m³ K). In displacements as large as classical thermal motion's, the cubic forces are 25% of the harmonic ones. The strongest bonds set that figure, which says little of a loosely held atom. Over all the modes, most of which carry little heat, the phonons' widths are on average 11.1% of their frequencies. Four-phonon collisions make 18% of the scattering of those that carry the heat.", "Half of the heat is carried by phonons below 59 cm⁻¹, and nine tenths below 151, in a spectrum that reaches 352. Half is carried by free paths of over 25 nm, in modes that hold 1.4% of the heat capacity. Half is carried by phonons that are faster than 3.7 km/s, and half by those that live longer than 6.0 ps. These medians follow whichever modes still carry the heat, so more scattering can raise them. Those figures are of the mean over directions. In the worst one, half of the heat is carried by modes that hold 0.17% of the heat capacity, and the carriers' velocities have a median component that way of 2.0 km/s, and their lifetimes a median of 15 ps. In the best, those are 0.77%, 3.2 km/s and 5.0 ps.", "By frequency, 42% of the heat is carried below 40 cm⁻¹, and from there, in steps of 20 cm⁻¹, the shares are 12, 6, 10, 9, 8, 6 and 3%, with 4% above 180. By branch, counted from the lowest at each wavevector, the first 6 carry 12, 33, 51, 1, 1 and 0%, and the other 3 together 2%.", "These are the 8 modes with the largest shares of the heat on this mesh of 5,415 wavevectors, each with its number of equivalent wavevectors, its frequency, speed and lifetime, and their joint share: branch 3 at q = (1/19, 0, 0), ×6, 34 cm⁻¹, 6.1 km/s, 35 ps, 3.9%; branch 2 at q = (1/19, 0, 0), ×6, 21 cm⁻¹, 3.7 km/s, 80 ps, 3.4%; branch 3 at q = (0, 1/19, 1/5), ×6, 35 cm⁻¹, 6.0 km/s, 36 ps, 3.1%; branch 3 at q = (1/19, 0, 1/5), ×6, 34 cm⁻¹, 6.0 km/s, 34 ps, 2.9%; branch 2 at q = (1/19, 0, 1/5), ×6, 22 cm⁻¹, 3.7 km/s, 74 ps, 2.4%; branch 2 at q = (0, 1/19, 1/5), ×6, 21 cm⁻¹, 3.7 km/s, 70 ps, 2.3%; branch 3 at q = (0, 1/19, 2/5), ×6, 36 cm⁻¹, 5.7 km/s, 22 ps, 1.4%; branch 3 at q = (1/19, 0, 2/5), ×6, 35 cm⁻¹, 5.7 km/s, 22 ps, 1.3%. The modes nearest Γ also stand for the longer waves that the mesh misses, so their shares, and those of the lowest frequencies, depend on the mesh. The four-phonon rates are sampled at random, so the lifetime and share of a mode that is scattered mostly that way can be far off.", "It would be 31% higher without four-phonon scattering, 1% higher with one isotope of each element, and 5% lower by relaxation times, which treat every collision as resisting the flow. Tunnelling between modes gives 4% of it, or 0.21 W/(m K), which is left out of the shares of the heat above. Our own correction for the longest sound waves, which phono3py's mesh samples poorly, gives 8% of the conductivity. In grains of 100 nm, whose walls scatter every phonon, it is 3.36 W/(m K), or 70% as much. That includes 0.21 W/(m K) of tunnelling, which was calculated again with the walls' scattering added to the modes' widths. Of the heat in those grains, tunnelling aside, half is carried below 86 cm⁻¹ and nine tenths below 164, and the lowest three branches carry 94%. With tunnelling, the conductivity within such a grain is 4.66 W/(m K) along a, 4.66 along b and 0.78 along c. Tunnelling isn't calculated again for the mean values without four-phonon scattering and with one isotope of each element, but is held at 0.21 W/(m K).", "By the fitted force constants, the lowest optical mode at Γ is 162 cm⁻¹, moving the atoms mostly perpendicular to c, with 59% of its kinetic energy on S and 41% on Zr; and the lowest mode of the waves that double the cell, at q = (0, 0, 3/2), is 19 cm⁻¹, moving the atoms mostly perpendicular to c, with 61% of its kinetic energy on Zr and 39% on S. Under 40 cm⁻¹ the fit can be off by tens of cm⁻¹, and can hide a weak instability. A mode can be low because its atoms are heavy, so these shares needn't show which atom is held most loosely.", "At 600 K its phonons are strongly damped. Heat then also shifts their frequencies, which is left out, and can change the value by a third or more.", "A separate calculation of its harmonic spectrum, by frozen waves, found no imaginary mode at its own wavevectors.", "The remaining notes are on the crystal's structure and ground state.", "The crystal lies 8 meV per atom above another structure of this formula, in space group P-3m1.", "At its size, the gap in r²SCAN+rVV10 is typically 20 to 40% too narrow, by our tests, and can be under half the real one."]}, "run_times": {"this_property": ["Drawing of randomly displaced supercells: 1 s on 4 vCPUs (AMD EPYC).", "r²SCAN+rVV10 single point, 48 runs: from 5 s (24 atoms, 18 k-points) to 16 s (30 atoms, 18 k-points) on 16 vCPUs, summing to 6.9 min.", "r²SCAN+rVV10 single point, 52 runs: from 8 s (18 atoms, 15 k-points) to 17 s (30 atoms, 2×2×2 k-mesh) on 4 vCPUs (AMD EPYC), summing to 11 min.", "r²SCAN DFPT permittivity and Born charges with their ground state (3 atoms, 242 k-points, further k-points of its own for the field's response): 14 s on 4 vCPUs (AMD EPYC).", "phono3py and FourPhonon, phonon Boltzmann transport with three-phonon scattering and randomly sampled four-phonon processes, after a fit of force constants to given forces (3 atoms, 5,415 three-phonon q-points): 3.8 min on 16 vCPUs (Intel Xeon).", "Together these used 3.6 vCPU-hours."]}}